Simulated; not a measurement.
{"formula": "Ta2Mn3Os", "space_group": "R-3m", "property": "Bader charges", "method": {"name": "r²SCAN, with Bader's analysis of the density", "program": "our DFT code", "known_error": "In our tests on over 100 crystals, our DFT code's and VASP's mean charges of an element differed by 0.01 e in the median, and by about 0.3 e at most, in perchlorates, where our DFT code's match a calculation with all the electrons."}, "notes": ["A Bader charge is not an oxidation state: in a salt it's usually smaller, and in an alloy it also counts how the atoms share the space.", "Our own script averages the atoms' charges, and gives any maximum of the density on a bond between two like atoms of a non-metal or metalloid to those atoms.", "Electrons between the atoms, as in an electride, count as an atom's unless the density has a maximum there.", "The values leave out spin–orbit coupling.", "The remaining notes are on the crystal's structure and ground state.", "r²SCAN can give a metal moments that are too large, or that the real one lacks, and can choose the wrong order."], "caution": "The crystal's structure or ground state is in some doubt; see the notes after the results.", "structure": {"cell": {"a": 4.977, "c": 12.084}, "sites": [["Ta", "6c", 0, 0, 0.3757], ["Mn", "9d", 0.5, 0, 0.5], ["Os", "3a", 0, 0, 0]], "relaxed_in": "r²SCAN", "starting_structure": "a calculated one from the Alexandria database"}, "values": {"mean_charges_e": {"Ta": 0.93, "Mn": -0.02, "Os": -1.81}, "mean_basin_volumes_Å3": {"Ta": 15.2, "Mn": 11.9, "Os": 20.1}}, "ground_state": {"method": "r²SCAN", "program": "our DFT code", "energy_above_hull_meV_per_atom": 29, "magnetic_order": "antiferromagnetic"}, "notes_on_the_results": {"notes": ["The remaining notes are on the crystal's structure and ground state.", "The crystal's relaxation began in space group C2/m with 6 atoms in the primitive cell, and ended within 0.03 Å of the higher symmetry of space group R-3m.", "The crystal lies 29 meV per atom above another structure of this formula, one built by analogy with a form of Ta₂Mn₃Ru, in space group P6_3/mmc."]}, "run_times": {"this_property": ["Our DFT code, r²SCAN single point with Bader charges (12 atoms, 500 k-points, spin-polarised): 31 s on 16 vCPUs (Intel Xeon)."]}}